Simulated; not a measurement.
{"formula": "HgCo(CO3)2", "space_group": "R-3", "property": "refractive index and optical absorption", "method": {"name": "r²SCAN+U by independent particles, moved to HSE06's gap, without excitons, local fields, phonons or spin–orbit coupling", "program": "dft", "known_error": "We have no test on magnets, and in our tests on 54 other crystals with direct gaps over 1.2 eV, it missed the refractive index measured below the gap by 3% on average."}, "notes": ["In a magnet one shift for all transitions is crude, and those within an ion's own shell, which colour many such crystals, are missing. If p, d or f levels of Hg form a band edge, spin–orbit coupling mixes them, which can brighten a weak or forbidden transition, though not one that parity forbids, and can shrink the spread between polarisations.", "The onsets share the error of HSE06's gap. In our tests on 44 magnetic insulators of 3d metals, HSE06 missed the measured gap, mostly an edge of absorption, by 0.7 eV on average, and was usually too wide.", "The remaining notes are on the crystal's structure and ground state.", "In our tests on oxides, the gap in r²SCAN with a U missed measured ones by 0.5 eV on average, and was about as often too wide as too narrow.", "r²SCAN+U can choose the wrong magnetic order, or give one to a crystal that really has none."], "caution": "Some of these results are doubtful; see the notes after them.", "values": {"refractive_index_at_long_wavelengths": 1.88, "electronic_permittivity": 3.55, "refractive_index_at_589_nm": 1.92, "refractive_index_at_589_nm_by_polarisation": {"across c": 2.0, "along c": 1.76}, "birefringence_at_long_wavelengths": 0.226, "birefringence_at_589_nm": 0.245, "abbe_number": 29, "onset_of_direct_absorption_at_1_per_μm_eV": 4.04, "onset_above_band_gap_eV": 0.87, "onset_of_direct_absorption_at_10_per_μm_eV": 4.66, "direct_absorption_at_589_nm_per_μm": 0, "efficiency_of_an_ideal_solar_cell_0.5_μm_thick_by_direct_absorption_percent": 0.1}, "structure": {"cell": {"a": 4.852, "c": 15.811}, "sites": [["Hg", "3a", 0, 0, 0], ["Co", "3b", 0, 0, 0.5], ["C", "6c", 0, 0, 0.2427], ["O", "18f", 0.0296, 0.2785, 0.2433]], "relaxed_in": "r²SCAN+U (U = 2.3 eV on Co)", "starting_structure": "a calculated one from the Alexandria database"}, "ground_state": {"method": "r²SCAN+U", "program": "dft", "energy_above_hull_meV_per_atom": 0, "magnetic_order": "antiferromagnetic"}, "notes_on_the_results": {"notes": ["Every transition is moved up by 1.07 eV, which makes the least direct gap 3.34 eV, as in HSE06. The band gap in HSE06 is 3.18 eV, and without phonons nothing is absorbed between the two.", "The transition across r²SCAN+U's least direct gap is weak: its Kane energy 2|p|²/m is 0.01 eV, as a mean over polarisations (0.02 across c and 0.00 along c). The first transition at that point whose mean Kane energy is 1 eV or more lies 2.30 eV higher.", "Direct absorption that is under 1 per μm, but can still matter in a thick piece, begins at the least direct gap of 3.34 eV.", "Some polarisation reaches 1 per μm at 3.97 eV, and at 4.18 eV all of them do, a spread of 0.21 eV. By axis, it is first reached at 4.00 eV across c and 4.18 eV along c.", "Up to 10 eV, the mean ε₂, smoothed by 0.1 eV, has peaks of 3.1 at 7.3 eV and 3.0 at 8.3 eV.", "Sunlight (AM1.5G) offers 1.1 mA/cm² above the band gap of 3.18 eV, of which a film 500 nm thick on a mirror, with no reflection at its front, absorbs 0.1 by direct transitions. With only the radiative loss of a perfect absorber with that gap, a film's efficiency would be 0.1%.", "The order of its spins splits polarisations that the given structure makes alike, so the spread of the onsets is unsure, and the birefringence may owe something to that order."]}, "run_times": {"this_property": ["HSE06 single point with band energies (20 atoms, 40 k-points, bands at 5 k-points, spin-polarised): 2.6 min on 16 vCPUs (Intel Xeon).", "r²SCAN+U single point with independent-particle optics (20 atoms, 256 k-points, 143 bands, k·p interpolation between the k-points, spin-polarised): 57 s on 16 vCPUs (AMD EPYC).", "r²SCAN+U single point with independent-particle optics (20 atoms, 256 k-points, 1 k-point for the optics, 37 empty bands, spin-polarised): 38 s on 16 vCPUs (AMD EPYC).", "Together these used 67 vCPU-minutes."]}}